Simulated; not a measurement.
{"formula": "MnNiSi", "space_group": "Pnma", "property": "phonon-limited electrical resistivity", "method": {"name": "Harmonic phonons and their coupling to each spin's electrons by linear response in PBEsol, without spin–orbit coupling, and then the Boltzmann equation with the spins held in the ground state's order, whose result our own script scales to the converged plasma energies", "program": "dft", "known_error": "It leaves out magnons and disorder of the spins, and in our tests it gave 0.24 to 0.79 times the measured resistivities of seven magnets that are ordered at 300 K, and Fe's current a polarisation of 21%, against 77% measured in a film (arXiv:2412.20531)."}, "notes": ["The mesh of phonons stands for a supercell 11 Å wide.", "The resistivity that is given without an axis is the inverse of the conductivity's mean over directions, any mean free path is a mean too, and each plasma energy a root mean square.", "The current is shared between the spins by Ziman's formula, as if only phonons scattered, and no collision flipped a spin.", "Magnons and disorder of the spins are left out. They add to the resistivity and mix the two spins' currents, the more so the nearer the ordering temperature is, which isn't calculated here.", "A magnet's phonons are interpolated plainly, with no correction from the mesh for the Fermi surface, which can put λ a fifth or more off.", "These numbers are for spins that are held in order, which can itself make directions differ. If the real crystal orders only below 300 K, or not at all, then at 300 K its current isn't polarised, and any disordered moments may scatter more than the phonons do.", "It's in PBEsol since we don't run r²SCAN's linear response on magnets.", "The remaining notes are on the crystal's structure and ground state.", "r²SCAN can give a metal moments that are too large, or that the real one lacks, and can choose the wrong order.", "r²SCAN's large moments on Mn made several metals' volumes over 5% too large in our tests."], "caution": "Some of these results are doubtful; see the notes after them.", "values": {"resistivity_300K_microohm_cm": 27, "resistivity_by_axis_300K_microohm_cm": {"a": 26, "b": 23, "c": 32}, "current_weighted_mean_free_path_300K_nm": 14, "currents_spin_polarisation_towards_the_majority_percent": 82, "largest_size_of_that_polarisation_along_any_direction_percent": 83, "carriers_by_spin": {"majority": {"plasma_energy_eV": 2.4, "states_at_fermi_level_per_eV_per_atom": 0.11, "electron_phonon_coupling_lambda": 0.14, "transport_electron_phonon_coupling": 0.17}, "minority": {"plasma_energy_eV": 1.4, "states_at_fermi_level_per_eV_per_atom": 0.53, "electron_phonon_coupling_lambda": 0.52, "transport_electron_phonon_coupling": 0.54}}}, "structure": {"cell": {"a": 5.934, "b": 3.532, "c": 6.852}, "sites": [["Mn", "4c", 0.0291, 0.25, 0.1714], ["Ni", "4c", 0.1412, 0.25, 0.5602], ["Si", "4c", 0.2629, 0.25, 0.8709]], "relaxed_in": "r²SCAN", "starting_structure": "a calculated one from the Materials Project"}, "measured": ["The measured Curie temperature of its Mn atoms is 622 K (quoted by Liu et al., Scientific Reports, 2016)."], "ground_state": {"method": "r²SCAN", "program": "dft", "energy_above_hull_meV_per_atom": 0, "magnetic_order": "ferromagnetic"}, "notes_on_the_results": {"notes": ["The values aren't for the structure given, but for the one to which it relaxes again in PBEsol, where its volume is 4.1% smaller and its cell's proportions change by 3%. The moments within its atoms' spheres are 16% below the ground state's, and its net moment is 2.70 μB per formula unit, against the ground state's 3.05.", "Any mean free path isn't scaled to the converged plasma energies, and its convergence wasn't checked. With an eighth of the points on the mesh for the Fermi surface, the resistivity differs by up to 5%. For any spin that carries much of the current, the full mesh's density of states is within 3% of the converged one. The phonons' own mesh wasn't refined. At q = (0, 0, 0.5), q = (0, 0.5, 0.5), q = (0.5, 0, 0) and q = (0.5, 0.5, 0) in the reciprocal axes of the cell that is given, where a distortion would double the primitive cell, the phonons are merely interpolated, so an instability there could be missed."]}, "run_times": {"this_property": ["PBEsol single point (12 atoms, 60 k-points, spin-polarised): 10 s on 4 vCPUs (Intel Xeon).", "PBEsol single point (12 atoms, 600 k-points, spin-polarised): 14 s on 16 vCPUs (Intel Xeon).", "PBEsol relaxation (12 atoms, 270 k-points, spin-polarised, 6 steps): 16 s on 16 vCPUs (Intel Xeon).", "PBEsol DFPT electron–phonon coupling with its ground state and Boltzmann resistivity (12 atoms, 216 k-points, 8-point q-mesh, 4,096-point fine k- and q-mesh, spin-polarised): 28 min on 60 vCPUs (Intel Xeon).", "Together these used 28 vCPU-hours."]}}